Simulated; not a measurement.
{"subject": "Diffusion of one Cr adatom at a B step (with a triangular microfacet) of Ir(111)", "series": ["Adatoms at a B step (with a triangular microfacet) of Ir(111), in which the adatom changes", "Cr adatoms at a B step (with a triangular microfacet) of metals' close-packed faces, in which the substrate's metal changes"], "substrate": "The cell has Ir₉₆ and one adatom, in 10.84 × 12.72 Å at 90°, and is 24.9 Å high. It was cut from the fcc crystal (a = 3.834 Å in r²SCAN+rVV10), with close-packed rows along x, and its lowest 48 atoms are held. The slab is the vicinal (3 3 2) face, whose straight steps have no kinks and lie only five or six rows apart. The clean slab was relaxed in each semilocal method, also from one random shake, which found nothing lower by over 0.02 eV. No other reconstruction was tried, whatever the real face does.", "method": {"r²SCAN+rVV10": "Plane-wave PAW in the DFT code, with a cutoff of 570 eV (the middle of a smooth one), 3 × 3 k-points centred on Γ, Gaussian smearing of 0.15 eV extrapolated to zero, and a dipole correction. Spin is collinear, with a free moment. Each site and saddle is converged to 0.03 eV/Å on DFT's own forces, and each saddle's DFT curvature along its path is negative or nearly zero, unless a doubt says otherwise. Forces had an SCF tolerance of 1e-6 eV an atom, which is looser than the default. Each energy had the default, and the program's search for lower electronic states.", "PBEsol": "Converged in the same way at its own lattice constant (-0.1%), with a cutoff of 420 eV. Its points began at r²SCAN+rVV10's, and it had no search of its own for other sites or paths.", "RPBE": "Converged in the same way at its own lattice constant (+1.4%), with a cutoff of 420 eV. Its points began at r²SCAN+rVV10's, and it had no search of its own for other sites or paths.", "search": "The learned potential PET-OMat-S v1.0.0, corrected to this case's 121 r²SCAN+rVV10 points, proposed the structures. From 19 unlike places it found 9 sites and traced 7 paths between sites, and 3 exchanges with one surface atom, of which DFT followed the lowest if it came within about 0.6 eV of the hops. Every energy here is DFT's, but which sites a saddle joins, and the stability of each point in other directions, rest on that corrected potential.", "left_out": "The energies have no zero-point or thermal part, and no spin–orbit coupling. The cell is neutral, and the surface has no defects but those named."}, "known_errors": ["Against 5 measured barriers along steps, r²SCAN+rVV10's median error is 35% (0.27 eV), and against 10 measured Ehrlich–Schwoebel barriers it is 0.15 eV (120% of their mean size), with 0.68 eV the worst. PBEsol's are 39% and 136%, and RPBE's 30% and 98%. Always guessing the median measured value would err by 18% and 0.05 eV (44%), so both miss our marks. It was noticed afterwards that one measured descent probably counts from a trap at the step's brink. Counted so, r²SCAN+rVV10's median error falls to 0.10 eV (85%), which still misses. Real steps have kinks, at which descent can be easier. On flat faces, mostly of metals, r²SCAN+rVV10's barriers have a median error of 26% against 87 measurements, which misses our mark of 20%.", "Against 26 measured adsorption energies of metal atoms, nearly all on metals, r²SCAN+rVV10's median error is 26% (0.53 eV; always guessing the measured median gives 15%), and it binds too strongly in 21. That misses our mark of 10%.", "A harder search from other starts, begun on another potential, was made for 7 random cases of this sort (1 slower one had not ended, and may do worse). It changed none of 27 barriers by over 0.03 eV, and 1 more had a value in only one of the searches. Rearranged structures are only met by chance, and it met one over 0.1 eV below the usual search's lowest in none of those cases.", "In 4 random cases at steps, one more layer with a finer k-mesh and more vacuum changed barriers by a mean of 0.02 eV (4% of their mean size) and at most 0.05 eV, and adsorption energies by a mean of 0.01 eV (1% or less of their mean size) and at most 0.01 eV. It changed one case's Ehrlich–Schwoebel barriers by more, from +0.09 to -0.06 eV by a hop, and from -0.07 to -0.16 by exchange. Wider terraces weren't tried. "], "meanings": "An adsorption energy is from the clean slab and the free atom, and is negative where the atom binds. The terrace's hop runs along the step, between the first and second rows behind the edge's own. A barrier for descending counts from the lowest site at the brink, or from the terrace's if the brink has none. An Ehrlich–Schwoebel barrier is the descent's saddle less that of the terrace's hop. In an exchange the adatom takes the place of an atom of the edge, and pushes it out to the step's foot. Exchange on the terrace and along the foot isn't covered, though on some (100) faces it is the terrace's easier move.", "doubts": ["Some of these results are doubtful; see the notes after them."], "energies_eV": {"barrier for hopping on the terrace": {"r²SCAN+rVV10": 0.163, "PBEsol": 0.238, "RPBE": 0.175}, "barrier for hopping along the step's foot": {"r²SCAN+rVV10": 0.406, "PBEsol": 0.372, "RPBE": 0.335}, "barrier for descending by a hop": {"r²SCAN+rVV10": 0.424, "PBEsol": 0.334, "RPBE": 0.323}, "Ehrlich–Schwoebel barrier, by a hop": {"r²SCAN+rVV10": 0.298, "PBEsol": 0.148, "RPBE": 0.176}, "barrier for descending by exchange": {"r²SCAN+rVV10": 0.938, "PBEsol": 0.676, "RPBE": 0.744}, "Ehrlich–Schwoebel barrier, by exchange": {"r²SCAN+rVV10": 0.812, "PBEsol": 0.49, "RPBE": 0.596}, "energy at the step's foot, from the terrace": {"r²SCAN+rVV10": -0.738, "PBEsol": -0.784, "RPBE": -0.61}, "adsorption energy at the step's foot": {"r²SCAN+rVV10": -4.274, "PBEsol": -4.663, "RPBE": -3.669}}, "agreement_between_methods": ["The barrier for hopping along the step's foot spans 0.071 eV among these 3 methods, or 19% of their mean size.", "The adsorption energy at the step's foot spans 0.994 eV among these 3 methods, or 24% of their mean size.", "Of descent by a hop and descent by exchange, descent by a hop is lower in r²SCAN+rVV10, PBEsol and RPBE.", "They agree on the sign of each energy that more than one of them gives."], "rates_per_second": {"about": "At 25, 100, 250 and 400 °C, for crossing one copy of that saddle from the site that its barrier counts from, by transition-state theory with no tunnelling or recrossing. Every method takes r²SCAN+rVV10's prefactors, which treat the adatom alone, on a held slab, as a quantum harmonic oscillator. The prefactors haven't been checked against measurements, and an error of 0.1 eV in a barrier changes a rate 49-fold at 25 °C and 5.6-fold at 400 °C.", "hopping on the terrace": {"prefactor": "2.4e12, 2.4e12, 2.4e12, 2.4e12 (from vibrations of 3.0, 3.1 and 6.0 THz at the site, and 3.7 and 6.2 THz across the saddle)", "note": "The barrier is under 3 kT from 400 °C in r²SCAN+rVV10. The motion is then no longer by separate hops, and the rate is only a scale.", "r²SCAN+rVV10": "4.3e9, 1.5e10, 6.5e10, 1.5e11", "PBEsol": "2.3e8, 1.5e9, 1.2e10, 4.0e10", "RPBE": "2.7e9, 1.0e10, 5.0e10, 1.2e11", "fastest_over_slowest": "19, 10, 5.3, 3.6"}, "hopping along the step's foot": {"prefactor": "1.8e12, 1.8e12, 1.8e12, 1.8e12 (from vibrations of 1.9, 4.3 and 6.3 THz at the site, and 4.8 and 6.1 THz across the saddle)", "r²SCAN+rVV10": "2.5e5, 5.9e6, 2.2e8, 1.6e9", "PBEsol": "9.3e5, 1.7e7, 4.7e8, 3.0e9", "RPBE": "3.9e6, 5.4e7, 1.1e9, 5.6e9", "fastest_over_slowest": "16, 9.1, 4.8, 3.4"}, "descending by a hop": {"prefactor": "2.2e12, 2.2e12, 2.2e12, 2.2e12 (from vibrations of 2.6, 3.2 and 6.1 THz at the site, and 4.1 and 5.6 THz across the saddle)", "r²SCAN+rVV10": "1.5e5, 4.1e6, 1.8e8, 1.4e9", "PBEsol": "4.9e6, 6.7e7, 1.3e9, 6.8e9", "RPBE": "7.5e6, 9.4e7, 1.7e9, 8.3e9", "fastest_over_slowest": "51, 23, 9.4, 5.7"}, "descending by exchange": {"prefactor": "2.4e12, 2.4e12, 2.4e12, 2.4e12 (assumed to be that for hopping on the terrace, so these rates may be tenfold off or more)", "r²SCAN+rVV10": "3.4e-4, 5.2e-1, 2.2e3, 2.3e5", "PBEsol": "9.1e0, 1.8e3, 7.4e5, 2.1e7", "RPBE": "6.4e-1, 2.2e2, 1.6e5, 6.5e6", "fastest_over_slowest": "2.7e4, 3.5e3, 3.3e2, 92"}}, "sites_and_saddles_in_r²SCAN+rVV10": {"terrace site": {"nearest_neighbours_A": "3 Ir at 2.53", "distance_beyond_the_edge's_row_A": -3.81, "height_over_the_edge's_row_A": 2.04, "most_displaced_atom_of_the_slab": "Ir, by 0.07 Å", "adatom's_Bader_charge_e": 0.86, "adatom's_Hirshfeld_moment_muB": 3.85, "cell's_moment_muB": 2.46, "change_in_the_work_function_eV": -0.7, "atoms_around_the_adatom_A": "Cr 0.00 0.00 0.00; Ir 0.00 1.91 -1.65; Ir -1.40 -0.43 -2.06; Ir 1.40 -0.43 -2.06; Ir 0.00 -2.73 -2.49; Ir 2.72 1.88 -1.70; Ir -2.72 1.88 -1.70; Ir 0.00 0.73 -4.09"}, "saddle on the terrace": {"energy_over_the_terrace_site_eV": 0.163, "nearest_neighbours_A": "1 Ir at 2.46, 1 Ir at 2.47", "distance_beyond_the_edge's_row_A": -3.37, "height_over_the_edge's_row_A": 2.1, "most_displaced_atom_of_the_slab": "Ir, by 0.06 Å", "adatom's_Bader_charge_e": 0.83, "adatom's_Hirshfeld_moment_muB": 4.03, "cell's_moment_muB": 2.66, "change_in_the_work_function_eV": -0.73, "adatom's_rough_share_of_the_motion_along_the_path": 0.97, "atoms_around_the_adatom_A": "Cr 0.00 0.00 0.00; Ir 0.74 1.50 -1.81; Ir -0.67 -0.86 -2.22; Ir -1.99 1.45 -1.80; Ir 2.07 -0.82 -2.20; Ir -0.64 3.70 -1.47; Ir -3.36 -0.82 -2.23; Ir 0.72 -3.14 -2.63; Ir 3.44 1.46 -1.84"}, "site at the brink": {"energy_over_the_terrace_site_eV": 0.038, "nearest_neighbours_A": "2 Ir at 2.52, 1 Ir at 2.58", "distance_beyond_the_edge's_row_A": -1.56, "height_over_the_edge's_row_A": 2.04, "most_displaced_atom_of_the_slab": "Ir, by 0.06 Å", "adatom's_Bader_charge_e": 0.83, "adatom's_Hirshfeld_moment_muB": 3.91, "cell's_moment_muB": 2.83, "change_in_the_work_function_eV": -0.74, "atoms_around_the_adatom_A": "Cr 0.00 0.00 0.00; Ir -1.40 -0.36 -2.06; Ir 1.40 -0.36 -2.06; Ir 0.00 1.91 -1.73; Ir 0.00 -2.62 -2.49; Ir 2.72 1.90 -1.73; Ir -2.72 1.90 -1.73; Ir 0.00 0.85 -4.10"}, "saddle of the descent by a hop": {"energy_over_the_terrace_site_eV": 0.462, "nearest_neighbours_A": "2 Ir at 2.40", "distance_beyond_the_edge's_row_A": 1.04, "height_over_the_edge's_row_A": 1.66, "most_displaced_atom_of_the_slab": "Ir, by 0.11 Å", "adatom's_Bader_charge_e": 0.73, "adatom's_Hirshfeld_moment_muB": 3.91, "cell's_moment_muB": 2.85, "change_in_the_work_function_eV": -0.68, "adatom's_rough_share_of_the_motion_along_the_path": 1.0, "atoms_around_the_adatom_A": "Cr 0.00 0.00 0.00; Ir 1.45 -0.71 -1.77; Ir -1.45 -0.71 -1.77; Ir 0.00 -2.93 -2.16; Ir 0.00 0.58 -3.65; Ir 4.07 -0.73 -1.82; Ir -4.07 -0.73 -1.82"}, "saddle of the descent by exchange": {"energy_over_the_terrace_site_eV": 0.975, "nearest_neighbours_A": "1 Ir at 2.34, 1 Ir at 2.46, 1 Ir at 2.50", "distance_beyond_the_edge's_row_A": -0.63, "height_over_the_edge's_row_A": 1.24, "most_displaced_atom_of_the_slab": "Ir, by 1.32 Å, with its neighbours 1 Cr at 2.34, 1 Ir at 2.51, 1 Ir at 2.57, 1 Ir at 2.75 Å", "adatom's_Bader_charge_e": 0.91, "adatom's_Hirshfeld_moment_muB": 3.27, "cell's_moment_muB": 2.49, "change_in_the_work_function_eV": -0.25, "adatom's_rough_share_of_the_motion_along_the_path": 0.25, "atoms_around_the_adatom_A": "Cr 0.00 0.00 0.00; Ir -0.16 2.15 -0.93; Ir 1.38 -1.42 -1.47; Ir -1.46 -1.41 -1.46; Ir 2.56 0.87 -1.07; Ir -2.61 0.91 -1.08; Ir -0.05 -0.21 -3.45; Ir 1.33 2.14 -3.02; Ir -1.45 2.14 -3.07; Ir -0.05 -3.66 -1.86"}, "site at the step's foot": {"energy_over_the_terrace_site_eV": -0.738, "nearest_neighbours_A": "1 Ir at 2.50, 2 Ir at 2.68, 2 Ir at 2.71", "distance_beyond_the_edge's_row_A": 2.37, "height_over_the_edge's_row_A": -0.01, "most_displaced_atom_of_the_slab": "Ir, by 0.05 Å", "adatom's_Bader_charge_e": 0.92, "adatom's_Hirshfeld_moment_muB": 3.67, "cell's_moment_muB": 2.99, "change_in_the_work_function_eV": -0.25, "atoms_around_the_adatom_A": "Cr 0.00 0.00 0.00; Ir 0.00 -1.03 -2.28; Ir -1.36 1.29 -1.92; Ir 1.36 1.29 -1.92; Ir -1.36 -2.31 -0.39; Ir 1.36 -2.31 -0.39; Ir -2.73 -1.02 -2.25; Ir 2.73 -1.02 -2.25; Ir 0.00 3.57 -1.54"}, "saddle along the step's foot": {"energy_over_the_terrace_site_eV": -0.332, "nearest_neighbours_A": "2 Ir at 2.43, 2 Ir at 2.87", "distance_beyond_the_edge's_row_A": 2.38, "height_over_the_edge's_row_A": 0.07, "most_displaced_atom_of_the_slab": "Ir, by 0.06 Å", "adatom's_Bader_charge_e": 0.91, "adatom's_Hirshfeld_moment_muB": 3.7, "cell's_moment_muB": 3.07, "change_in_the_work_function_eV": -0.29, "adatom's_rough_share_of_the_motion_along_the_path": 0.99, "atoms_around_the_adatom_A": "Cr 0.00 0.00 0.00; Ir 0.00 -2.39 -0.44; Ir 0.00 1.33 -2.03; Ir -1.37 -1.02 -2.31; Ir 1.37 -1.02 -2.31; Ir -2.72 -2.34 -0.46; Ir 2.72 -2.34 -0.46; Ir -2.72 1.29 -2.03; Ir 2.72 1.29 -2.03; Ir -1.36 3.57 -1.63; Ir 1.36 3.57 -1.63"}}, "clean_surface": {"work_function_eV": {"r²SCAN+rVV10": 5.41, "PBEsol": 5.41, "RPBE": 5.15}}, "free_atom": {"moment_muB": {"r²SCAN+rVV10": 6.0, "PBEsol": 6.0, "RPBE": 6.0}}, "notes_on_the_results": {"doubts": ["The search in r²SCAN+rVV10 ended with a site or path that DFT hadn't converged and that might change a barrier.", "For the clean slab, the program warned in r²SCAN+rVV10 that it couldn't rule out a lower magnetic state."]}, "run_times": ["r²SCAN+rVV10 relaxation of a bulk metal in the DFT code (1 atoms): 12 s on 8 vCPUs (AMD EPYC).", "r²SCAN+rVV10 relaxation of a clean slab (96 atoms): 2,454 s on 16 vCPUs (AMD EPYC).", "search for sites and paths on the learned potential PET-OMat-S v1.0.0 (97 atoms): 157 s on 8 vCPUs (Intel Xeon).", "r²SCAN+rVV10 single points that steer the search in the DFT code, 11 runs (97 atoms): 23 to 41 s each on one H100.", "search for sites and paths on the learned potential PET-OMat-S v1.0.0, corrected to the DFT points so far, 9 runs (97 atoms): 178 to 1,470 s each on 8 vCPUs (AMD EPYC, Intel Xeon).", "r²SCAN+rVV10 points that settle a minimum, and its search for lower states, in the DFT code, 5 runs (97 atoms): 83 to 115 s each on one H100.", "r²SCAN+rVV10 points that settle a saddle, and its search for lower states, in the DFT code, 12 runs (97 atoms): 71 to 445 s each on one H100.", "r²SCAN+rVV10 single point of a clean slab, with the search for lower states, in the DFT code (96 atoms): 2,422 s on 16 vCPUs (AMD EPYC).", "r²SCAN+rVV10 states of a free atom in the DFT code (1 atoms): 37 s on 8 vCPUs (AMD EPYC).", "r²SCAN+rVV10 single points for the adatom's vibrations in the DFT code, 6 runs (97 atoms): 64 to 78 s each on one H100.", "PBEsol relaxation of a bulk metal in the DFT code (1 atoms): 8 s on 8 vCPUs (AMD EPYC).", "PBEsol relaxation of a clean slab, 2 runs (96 atoms): 67 to 348 s each on 16 vCPUs (AMD EPYC).", "PBEsol single point of a clean slab, with the search for lower states, in the DFT code (96 atoms): 370 s on 16 vCPUs (AMD EPYC).", "PBEsol states of a free atom in the DFT code (1 atoms): 10 s on 8 vCPUs (AMD EPYC).", "PBEsol points that settle a minimum, and its search for lower states, in the DFT code, 3 runs (97 atoms): 36 to 47 s each on one H100.", "PBEsol points that settle a saddle, and its search for lower states, in the DFT code, 4 runs (97 atoms): 49 to 187 s each on one H100.", "RPBE relaxation of a bulk metal in the DFT code (1 atoms): 9 s on 8 vCPUs (AMD EPYC).", "RPBE relaxation of a clean slab, 2 runs (96 atoms): 52 to 372 s each on 16 vCPUs (AMD EPYC).", "RPBE single point of a clean slab, with the search for lower states, in the DFT code (96 atoms): 360 s on 16 vCPUs (AMD EPYC).", "RPBE states of a free atom in the DFT code (1 atoms): 10 s on 8 vCPUs (AMD EPYC).", "RPBE points that settle a minimum, and its search for lower states, in the DFT code, 3 runs (97 atoms): 35 to 63 s each on one H100.", "RPBE points that settle a saddle, and its search for lower states, in the DFT code, 4 runs (97 atoms): 49 to 210 s each on one H100."]}